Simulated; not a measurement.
{"formula": "CaF2", "space_group": "Fm-3m", "property": "a dopant's or impurity's charge states, levels and formation energy", "of": {"defect": "Ti on Ca's site"}, "series": ["Guests on Ca's site in CaF2 (Fm-3m)", "Ti on Ca's site in different crystals"], "results": {"r²SCAN": {"method": {"name": "r²SCAN supercell at one k-point, searched from several starting structures in PBEsol, with more supplied afterwards, corrected for its size, and set against HSE06's band edges, with the energies of the states that are stable or nearly so from a larger supercell of 117 atoms", "program": "VASP 6.6.1 for the supercells and the alignment of the band edges, and our DFT code for the host's permittivities, gap in HSE06 and competing phases, with our own scripts for the search, the relaxations and the size correction", "known_error": "As it's run here, against 45 measured levels of 3d metals on a site (19 in Si or Ge), this method was 0.21 eV off on average, or 17% of the gap (101% at worst), and mostly too high, where guessing mid-gap is 24% off. Any that it didn't find in the gap (8) count as at its edge. That missed our pass mark, since it often mistook the change from one guest to another. As it's run here, 30 levels of 3d metals were 0.19 eV from measured ones on average, or 22% of their mean depth, and mostly too high. Any that it didn't find in the gap (1) count as at its edge. The tests of the method as it's run here weren't blind: the calculation, and our rules for which values count, were refined after results on those cases had been seen, though nothing was fitted to them. With earlier builds and no larger supercell, a blind test passed our mark on 28 levels of Ti to Cu, nearly all in tetrahedral semiconductors, whose depths were 0.18 eV from measured ones on average (21% of the mean depth), though both in gaps of over 3.5 eV were 0.8 eV too high. Formation energies were checked only for 8 interstitial 3d metals in Si, and were 0.43 eV (16%) from measured ones on average, and mostly too low.", "formation_energies": "They are VASP's, all lowered by 0.10 eV, which is our DFT code's difference from it on single points at a charge of +1, each with its own elements. That is because VASP's PAW files here are lighter. At a charge of +2 the shifted energy still lies about 0.18 eV above our DFT code's."}, "values": {"host_band_gap_in_HSE06_eV": 9.44, "stable_charges": [2, 1, 0, -2], "transition_levels": [{"charges": "+2/+1", "above_valence_band_eV": 3.77, "below_conduction_band_eV": 5.67}, {"charges": "+1/0", "above_valence_band_eV": 5.86, "below_conduction_band_eV": 3.58}, {"charges": "0/-2", "above_valence_band_eV": 9.18, "below_conduction_band_eV": 0.27}], "formation_energy_with_fermi_level_at_valence_band_top_eV": {"+2": -9.41, "+1": -5.63, "0": 0.23, "-1": 9.55, "-2": 18.58, "-3": 28.3}, "formation_energy_with_fermi_level_in_mid_gap_eV": -0.91, "growth_for_these_energies": {"favours_the_defect": "most", "chemical_potentials_from_elements_at_0_K_eV": {"Ti": -0.19, "Ca": -3.08}, "in_equilibrium_with": ["solid TiF from Alexandria", "solid TiF₃ from the Materials Project"]}, "unpaired_electrons": {"+2": 0, "+1": 1, "0": 2, "-2": 2}, "capture_of_a_carrier": {"charge_before": 2, "captures": "electron", "zero_phonon_line_eV": 5.67, "relaxation_energy_eV": 1.93, "mean_phonon_energy_meV": 54, "huang_rhys_factor": 35.5, "classical_barrier_to_nonradiative_capture_eV": 1.81, "emission_peak_if_radiative_eV": 3.74, "emission_width_at_300_K_eV": 0.86}}, "bader_charges": {"method": "Bader's partition of r²SCAN's density in our DFT code, on VASP's structures and spins, in units of e. They are usually much smaller than formal charges.", "by_the_cell's_charge": {"+2": {"guest": 2.57, "atom_that_it_replaces": 1.69, "nearest_neighbours": [{"element": "F", "count": 7, "mean_charge": -0.75, "in_the_perfect_crystal": -0.85}]}, "+1": {"guest": 2.22, "atom_that_it_replaces": 1.69, "nearest_neighbours": [{"element": "F", "count": 8, "mean_charge": -0.81, "in_the_perfect_crystal": -0.85}]}, "0": {"guest": 1.67, "atom_that_it_replaces": 1.69, "nearest_neighbours": [{"element": "F", "count": 8, "mean_charge": -0.84, "in_the_perfect_crystal": -0.85}]}, "−2": {"guest": 0.58, "atom_that_it_replaces": 1.69, "nearest_neighbours": [{"element": "F", "count": 6, "mean_charge": -0.87, "in_the_perfect_crystal": -0.85}]}}}, "second_code": {"method": "Our DFT code repeated the stable states in r²SCAN as single points on VASP's structures and spins, with its own PAW files and its own energies of the elements. It then searched each for a lower electronic state, with the spin free and the atoms held. The structures, the band edges, any change in a larger supercell and any hydrogen-like estimate are taken from the first calculation, so those aren't checked.", "levels_above_valence_band": {"(+2/+1)": {"VASP_eV": 3.77, "dft_eV": 3.96, "difference_as_percent_of_the_gap": 1.9}, "(+1/0)": {"VASP_eV": 5.86, "dft_eV": 5.93, "difference_as_percent_of_the_gap": 0.8}, "(0/−2)": {"VASP_eV": 9.18, "dft_eV": 9.17, "difference_as_percent_of_the_gap": -0.1}}, "formation_energy_from_the_elements_in_mid_gap": {"VASP_eV": 2.08, "dft_eV": 1.98, "difference_as_percent": -5.0}, "search_by_charge": {"+2": "It found no state more than 0.05 eV lower.", "+1": "It found no state more than 0.05 eV lower.", "0": "It found no state more than 0.05 eV lower.", "−2": "It found no state more than 0.05 eV lower."}}, "g0w0": {"method": "Our DFT code ran G₀W₀ from r²SCAN, without spin–orbit coupling, on the host's own cell, with a k-mesh of 4×4×4, and on the defect's closed shells, with the supercell's 60 sites and one k-point. A closed shell's quasiparticle gives the level with the atoms held, and our own code corrects that for the cell's size, taking its charge as a point. VASP's energy of the relaxation that follows is added where an electron leaves, and subtracted where one arrives. A level that takes several electrons at once is the mean of its steps. These levels weren't converged in the cell's size or checked against measurements, and a d or f level can depend strongly on the functional from which G₀W₀ starts.", "host's_gap_eV": 11.57, "levels": {"(+2/+1)": {"r²SCAN's_level_as_percent_of_HSE06's_gap": 40, "G₀W₀'s_level_above_its_valence_band_eV": 4.57, "as_percent_of_its_gap": 39, "steps": [{"from_charge": 2, "to_charge": 1, "G₀W₀'s_level_with_the_atoms_held_eV": 6.58, "r²SCAN's_relaxation_energy_eV": 1.93, "change_in_a_larger_supercell_eV": -0.09}]}}}}, "HSE06": {"method": {"name": "HSE06 supercell at one k-point, with the atoms relaxed from where r²SCAN left them after a search in PBEsol, and also from where the other hybrid did, and from the structures that were supplied afterwards, and corrected for its size, with r²SCAN's changes of energy in a larger supercell of 117 atoms", "program": "Our DFT code, after the semilocal runs in VASP 6.6.1, with our own scripts for the search, the relaxations and the size correction", "known_error": "As it's run here, against 45 measured levels of 3d metals on a site (19 in Si or Ge), this method was 0.18 eV off on average, or 16% of the gap (101% at worst), where guessing mid-gap is 24% off. Any that it didn't find in the gap (7) count as at its edge. That missed our pass mark, since it often mistook the change from one guest to another. As it's run here, 30 levels of 3d metals were 0.18 eV from measured ones on average, or 21% of their mean depth. Any that it didn't find in the gap (5) count as at its edge. The tests of the method as it's run here weren't blind: the calculation, and our rules for which values count, were refined after results on those cases had been seen, though nothing was fitted to them."}, "values": {"host_band_gap_eV": 9.44, "stable_charges": [2, 1, 0, -2], "transition_levels": [{"charges": "+2/+1", "above_valence_band_eV": 3.78, "below_conduction_band_eV": 5.66}, {"charges": "+1/0", "above_valence_band_eV": 5.95, "below_conduction_band_eV": 3.49}, {"charges": "0/-2", "above_valence_band_eV": 9.33, "below_conduction_band_eV": 0.11}], "capture_of_a_carrier": {"charge_before": 2, "captures": "electron", "zero_phonon_line_eV": 5.66, "relaxation_energy_eV": 1.96, "mean_phonon_energy_meV": 59, "huang_rhys_factor": 33.3, "classical_barrier_to_nonradiative_capture_eV": 1.75, "emission_peak_if_radiative_eV": 3.7, "emission_width_at_300_K_eV": 0.89}}}, "DD-RSH-CAM": {"method": {"name": "DD-RSH-CAM supercell at one k-point, with the atoms relaxed from where r²SCAN left them after a search in PBEsol, and also from where the other hybrid did, and from the structures that were supplied afterwards, and corrected for its size, with r²SCAN's changes of energy in a larger supercell of 117 atoms", "program": "Our DFT code, after the semilocal runs in VASP 6.6.1, with our own scripts for the search, the relaxations and the size correction", "known_error": "As it's run here, against 42 measured levels of 3d metals on a site (19 in Si or Ge), this method was 0.23 eV off on average, or 19% of the gap (89% at worst), where guessing mid-gap is 24% off. Any that it didn't find in the gap (7) count as at its edge. That missed our pass mark, since it often mistook the change from one guest to another. It gave no value for 3 more. As it's run here, 27 levels of 3d metals were 0.44 eV from measured ones on average, or 51% of their mean depth. We count that as a miss. Any that it didn't find in the gap (7) count as at its edge. It gave no value for 3 more, which may be the harder ones. The tests of the method as it's run here weren't blind: the calculation, and our rules for which values count, were refined after results on those cases had been seen, though nothing was fitted to them."}, "values": {"host_band_gap_eV": 13.34, "stable_charges": [2, 1, 0, -2, -3, -4], "transition_levels": [{"charges": "+2/+1", "above_valence_band_eV": 6.0, "below_conduction_band_eV": 7.34}, {"charges": "+1/0", "above_valence_band_eV": 8.54, "below_conduction_band_eV": 4.8}, {"charges": "0/-2", "above_valence_band_eV": 12.35, "below_conduction_band_eV": 1.0}, {"charges": "-2/-3", "above_valence_band_eV": 12.93, "below_conduction_band_eV": 0.41}, {"charges": "-3/-4", "above_valence_band_eV": 13.3, "below_conduction_band_eV": 0.04}], "capture_of_a_carrier": {"charge_before": 2, "captures": "electron", "zero_phonon_line_eV": 7.34, "relaxation_energy_eV": 2.14, "mean_phonon_energy_meV": 63, "huang_rhys_factor": 33.9, "classical_barrier_to_nonradiative_capture_eV": 3.15, "emission_peak_if_radiative_eV": 5.2, "emission_width_at_300_K_eV": 0.95}}}}, "agreement": "The functionals r²SCAN, HSE06 and DD-RSH-CAM agree that this defect can turn positive (a donor level) or negative (an acceptor level), but not on its charges: in r²SCAN and HSE06 it is stable at a charge of +2, +1, 0 and −2; in DD-RSH-CAM at +2, +1, 0, −2, −3 and −4. A level counts here however deep it is, and needn't dope the crystal. Of the levels that can be compared, (0/−2) differs most: r²SCAN, HSE06 and DD-RSH-CAM put it 97%, 99% and 93% of the way up their gaps, and differ by 6% of the gap. These results aren't independent: they share the structures that were supplied, the hybrids otherwise start from r²SCAN's structures and spins, or from each other's, and try no other charge, and r²SCAN takes HSE06's band edges.", "formation_energy_from_the_elements_in_mid_gap": {"about": "The guest comes from its element at 0 K, and any atom that it replaces returns to its own, so no compound limits their chemical potentials. The Fermi level is in the middle of HSE06's gap, and each method has its own lowest charge there. The elements have r²SCAN's structures and magnetic orders in each method, but for weak moments and moves worth under 0.05 eV, and any change that r²SCAN found in a larger supercell is added in each, unless the notes on HSE06 say otherwise. Unless it's noted otherwise, the r²SCAN and rev-vdW-DF2 values are VASP's, shifted by our DFT code's difference from it on single points in r²SCAN. The HSE06 value comes from the same code and supercells as its levels, with no dispersion forces. The rev-vdW-DF2 value comes from single points in VASP on r²SCAN's structures and spins, at each charge within 0.5 eV of the lowest in r²SCAN. HSE06's and rev-vdW-DF2's formation energies haven't been checked against measurements. HSE06's value rests on elemental Ti, and a hybrid is poorly suited to a metal with partly filled d bands.", "r²SCAN": {"program": "VASP, shifted towards our DFT code", "charge": 1, "energy_eV": 1.98}, "HSE06": {"program": "our DFT code", "charge": 1, "energy_eV": 1.32, "by_charge_with_fermi_level_at_valence_band_top_eV": {"+2": -7.18, "+1": -3.4, "0": 2.55, "−2": 21.22}}, "rev-vdW-DF2": {"program": "VASP, shifted towards our DFT code", "charge": 1, "energy_eV": 2.42}, "agreement": {"on_the_sign": "they agree", "spread_eV": 1.1, "spread_as_percent_of_the_mean_size": 58}}, "explaining_quantities": {"about": "These are for the first supercell, and the charges that came out stable, except those whose energy is only an estimate. Each functional relaxes from the last one's structure, and stops once it's predicted to gain under 8 meV more (16 in r²SCAN, after its first step), so distances may be a few hundredths of an Å off its own minimum, or still the last one's. One k-point can split bonds that should be equal, by as much as 6% for a soft centre in a narrow gap, and so a splitting of that size doesn't show a real distortion. A guest's move off its site may be false too. Orbitals are Kohn–Sham ones at the supercell's one k-point, which misses the band edges, and count from that functional's own valence-band top with no correction for the cell's charge, so they aren't transition levels. The nearest atoms needn't all be bonded.", "host_band_edges_on_r²SCAN's_structure_with_the_mean_potentials_aligned": {"r²SCAN": {"valence_band_top_eV": 0.0, "conduction_band_bottom_eV": 8.04}, "HSE06": {"valence_band_top_eV": -1.04, "conduction_band_bottom_eV": 8.41}}, "host_static_permittivity_in_r²SCAN_principal_values": [7.2, 7.2, 7.2], "r²SCAN": {"moments_and_shares": "within VASP's atomic spheres", "nearest_atoms_of_the_replaced_atom_Å": {"F": [2.35, 2.35, 2.35, 2.35, 2.35, 2.35, 2.35, 2.35]}, "by_charge": {"+2": {"nearest_atoms_Å": {"F": [1.9, 1.91, 1.91, 1.92, 2.05, 2.05, 2.05, 3.15]}, "guest_off_its_site_Å": 0.25, "largest_move_of_a_host_atom_Å": 0.67, "the_cell's_moment_μB": 0, "highest_filled_orbital": {"eV": 0.15, "percent_on_the_guest": 0}, "lowest_empty_orbital": {"eV": 3.55, "percent_on_the_guest": 90}}, "+1": {"nearest_atoms_Å": {"F": [2.14, 2.14, 2.14, 2.14, 2.17, 2.17, 2.17, 2.17]}, "guest_off_its_site_Å": 0.0, "largest_move_of_a_host_atom_Å": 0.22, "the_cell's_moment_μB": 1, "moment_on_the_guest_μB": 0.94, "highest_filled_orbital": {"eV": 3.71, "percent_on_the_guest": 94}, "lowest_empty_orbital": {"eV": 4.42, "percent_on_the_guest": 94}}, "0": {"no_atom_moved_in_this_functional": true, "nearest_atoms_Å": {"F": [2.27, 2.27, 2.27, 2.27, 2.27, 2.27, 2.28, 2.28]}, "guest_off_its_site_Å": 0.0, "largest_move_of_a_host_atom_Å": 0.08, "the_cell's_moment_μB": 2, "moment_on_the_guest_μB": 1.76, "highest_filled_orbital": {"eV": 6.02, "percent_on_the_guest": 96}, "lowest_empty_orbital": {"eV": 8.54, "percent_on_the_guest": 8}}, "-2": {"nearest_atoms_Å": {"F": [2.29, 2.3, 2.32, 2.36, 2.37, 2.38, 2.83], "Ca": [3.47]}, "guest_off_its_site_Å": 0.31, "largest_move_of_a_host_atom_Å": 2.12, "the_cell's_moment_μB": 2, "moment_on_the_guest_μB": 1.71, "highest_filled_orbital": {"eV": 6.85, "percent_on_the_guest": 42}, "lowest_empty_orbital": {"eV": 8.52, "percent_on_the_guest": 65}}}}, "HSE06": {"moments_and_shares": "Hirshfeld's and Voronoi's, in our DFT code", "nearest_atoms_of_the_replaced_atom_Å": {"F": [2.35, 2.35, 2.35, 2.35, 2.35, 2.35, 2.35, 2.35]}, "by_charge": {"+2": {"nearest_atoms_Å": {"F": [1.88, 1.89, 1.89, 1.9, 2.04, 2.04, 2.04, 3.16]}, "guest_off_its_site_Å": 0.25, "largest_move_of_a_host_atom_Å": 0.68, "the_cell's_moment_μB": 0, "highest_filled_orbital": {"eV": 0.11, "percent_on_the_guest": 0}, "lowest_empty_orbital": {"eV": 5.68, "percent_on_the_guest": 81}}, "+1": {"nearest_atoms_Å": {"F": [2.13, 2.13, 2.13, 2.13, 2.16, 2.16, 2.16, 2.16]}, "guest_off_its_site_Å": 0.0, "largest_move_of_a_host_atom_Å": 0.23, "the_cell's_moment_μB": 1, "moment_on_the_guest_μB": 0.92, "highest_filled_orbital": {"eV": 3.38, "percent_on_the_guest": 86}, "lowest_empty_orbital": {"eV": 6.7, "percent_on_the_guest": 86}}, "0": {"nearest_atoms_Å": {"F": [2.29, 2.29, 2.29, 2.29, 2.29, 2.29, 2.29, 2.29]}, "guest_off_its_site_Å": 0.0, "largest_move_of_a_host_atom_Å": 0.07, "the_cell's_moment_μB": 2, "moment_on_the_guest_μB": 1.79, "highest_filled_orbital": {"eV": 5.88, "percent_on_the_guest": 87}, "lowest_empty_orbital": {"eV": 9.96, "percent_on_the_guest": 2}}, "-2": {"nearest_atoms_Å": {"F": [2.31, 2.33, 2.34, 2.35, 2.37, 2.38, 2.76], "Ca": [3.51]}, "guest_off_its_site_Å": 0.27, "largest_move_of_a_host_atom_Å": 2.14, "the_cell's_moment_μB": 2, "moment_on_the_guest_μB": 1.82, "highest_filled_orbital": {"eV": 7.61, "percent_on_the_guest": 28}, "lowest_empty_orbital": {"eV": 10.04, "percent_on_the_guest": 9}}}}, "DD-RSH-CAM": {"moments_and_shares": "Hirshfeld's and Voronoi's, in our DFT code", "nearest_atoms_of_the_replaced_atom_Å": {"F": [2.35, 2.35, 2.35, 2.35, 2.35, 2.35, 2.35, 2.35]}, "by_charge": {"+2": {"nearest_atoms_Å": {"F": [1.86, 1.86, 1.87, 1.89, 2.0, 2.01, 2.01, 3.23]}, "guest_off_its_site_Å": 0.26, "largest_move_of_a_host_atom_Å": 0.71, "the_cell's_moment_μB": 0, "highest_filled_orbital": {"eV": 0.1, "percent_on_the_guest": 0}, "lowest_empty_orbital": {"eV": 10.38, "percent_on_the_guest": 81}}, "+1": {"nearest_atoms_Å": {"F": [2.11, 2.11, 2.11, 2.11, 2.14, 2.14, 2.14, 2.14]}, "guest_off_its_site_Å": 0.0, "largest_move_of_a_host_atom_Å": 0.24, "the_cell's_moment_μB": 1, "moment_on_the_guest_μB": 0.92, "highest_filled_orbital": {"eV": 2.83, "percent_on_the_guest": 85}, "lowest_empty_orbital": {"eV": 11.7, "percent_on_the_guest": 84}}, "0": {"nearest_atoms_Å": {"F": [2.29, 2.29, 2.29, 2.29, 2.29, 2.29, 2.29, 2.29]}, "guest_off_its_site_Å": 0.0, "largest_move_of_a_host_atom_Å": 0.07, "the_cell's_moment_μB": 2, "moment_on_the_guest_μB": 1.81, "highest_filled_orbital": {"eV": 6.03, "percent_on_the_guest": 89}, "lowest_empty_orbital": {"eV": 13.89, "percent_on_the_guest": 2}}, "-2": {"nearest_atoms_Å": {"F": [2.31, 2.33, 2.34, 2.36, 2.39, 2.42, 2.6], "Ca": [3.61]}, "guest_off_its_site_Å": 0.16, "largest_move_of_a_host_atom_Å": 2.17, "the_cell's_moment_μB": 2, "moment_on_the_guest_μB": 1.85, "highest_filled_orbital": {"eV": 9.51, "percent_on_the_guest": 26}, "lowest_empty_orbital": {"eV": 14.02, "percent_on_the_guest": 4}}, "-3": {"nearest_atoms_Å": {"F": [2.35, 2.37, 2.38, 2.39, 2.42, 2.44], "Ca": [3.69, 3.69]}, "guest_off_its_site_Å": 0.06, "largest_move_of_a_host_atom_Å": 1.97, "the_cell's_moment_μB": 3, "moment_on_the_guest_μB": 2.12, "highest_filled_orbital": {"eV": 9.76, "percent_on_the_guest": 28}, "lowest_empty_orbital": {"eV": 13.66, "percent_on_the_guest": 16}}, "-4": {"nearest_atoms_Å": {"F": [2.19, 2.3, 2.39, 2.63, 2.94], "Ca": [3.54, 3.59, 3.61]}, "guest_off_its_site_Å": 0.2, "largest_move_of_a_host_atom_Å": 1.81, "the_cell's_moment_μB": 4, "moment_on_the_guest_μB": 2.4, "highest_filled_orbital": {"eV": 9.59, "percent_on_the_guest": 33}, "lowest_empty_orbital": {"eV": 13.21, "percent_on_the_guest": 20}}}}}, "structure": {"host": {"relaxed_in": "r²SCAN", "relaxed_by": "our DFT code", "cell": {"a": 5.438}, "sites": [["Ca", "4a", 0, 0, 0], ["F", "8c", 0.25, 0.25, 0.25]], "starting_structure": "a measured one from the Crystallography Open Database"}, "defect_in_r²SCAN": {"supercell_vectors_Å": [[-2.719, 5.438, 8.157], [8.157, 5.438, 2.719], [-8.157, 5.438, -2.719]], "the_16_nearest_atoms_from_the_guest_by_charge_Å": {"+2": [["F", 1.25, -0.63, -1.28], ["F", 1.26, 1.22, 0.74], ["F", -0.73, 1.22, -1.27], ["F", -1.11, -1.08, 1.13], ["F", -1.1, -1.18, -1.26], ["F", 1.28, -1.19, 1.07], ["F", -1.12, 1.3, 1.11], ["F", 1.79, 1.87, -1.79], ["Ca", 0.18, -2.64, 2.61], ["Ca", -2.63, 0.16, 2.63], ["Ca", -2.65, -2.65, -0.15], ["Ca", 0.1, -2.59, -2.87], ["Ca", -2.57, 2.9, -0.08], ["Ca", -2.57, 0.13, -2.9], ["Ca", 2.87, 0.12, 2.61], ["Ca", 2.93, -2.62, -0.11]], "+1": [["F", 1.23, 1.25, 1.22], ["F", 1.23, -1.25, -1.23], ["F", -1.23, 1.25, -1.22], ["F", -1.23, -1.25, 1.23], ["F", 1.24, 1.27, -1.25], ["F", 1.24, -1.27, 1.24], ["F", -1.24, 1.27, 1.24], ["F", -1.24, -1.27, -1.24], ["Ca", 2.71, 0.0, 2.71], ["Ca", 2.71, 0.0, -2.71], ["Ca", -2.71, 0.0, 2.71], ["Ca", -2.71, 0.0, -2.71], ["Ca", 2.72, 2.72, -0.01], ["Ca", -2.72, 2.72, 0.01], ["Ca", 0.01, -2.72, 2.72], ["Ca", 0.0, 2.72, 2.72]], "0": [["F", 1.31, 1.31, 1.31], ["F", 1.31, -1.31, -1.31], ["F", -1.32, 1.31, -1.31], ["F", -1.31, -1.31, 1.32], ["F", 1.31, 1.31, -1.32], ["F", 1.31, -1.31, 1.31], ["F", -1.31, 1.31, 1.32], ["F", -1.32, -1.32, -1.31], ["Ca", 0.0, 2.7, -2.7], ["Ca", 0.0, -2.7, -2.7], ["Ca", 2.7, 2.7, 0.0], ["Ca", 2.7, -2.7, 0.0], ["Ca", 0.0, 2.7, 2.7], ["Ca", 0.0, -2.7, 2.7], ["Ca", -2.71, 2.7, 0.0], ["Ca", -2.7, -2.7, 0.0]], "-2": [["F", 1.18, 1.57, 1.17], ["F", 1.17, -1.18, -1.59], ["F", -1.59, -1.2, 1.18], ["F", -1.47, 1.47, 1.11], ["F", -1.48, -1.11, -1.48], ["F", 1.13, 1.48, -1.48], ["F", -1.62, 1.65, -1.63], ["Ca", 2.46, -2.45, 0.01], ["Ca", 0.0, -2.45, 2.47], ["Ca", 2.47, 0.0, 2.46], ["Ca", -0.17, 2.86, 2.5], ["Ca", -2.84, 0.16, 2.53], ["Ca", 2.51, 0.17, -2.87], ["Ca", -0.18, -2.51, -2.88], ["Ca", 2.55, 2.87, -0.16], ["Ca", -2.9, -2.53, -0.17]]}}}, "notes": {"on all the methods": ["Charges from +2 to −4 were calculated, in a supercell of 60 atoms whose images lie 10.2 Å apart. There, at one mean-value k-point, away from Γ, VASP relaxed 109 defect structures with PBEsol, and then, with r²SCAN, the best at each charge that the defect held. A relaxation stops, often at its first step in the second functional, once it is predicted to gain under 4 meV more in the first or 8 meV in the second (16 after its first step), and that gain is counted. One that runs out of steps may have up to 50 meV left. The size correction (after Kumagai and Oba) uses a static permittivity of 7.2. Of the structures in PBEsol, 52 began from random distortions, at charges of +2, +1, 0, −1 and −3, and two of these came to no usable end. Where PBEsol left other forms near the best there, the lowest few were relaxed in r²SCAN too. Last, 13 in PBEsol began from the best structure of a nearby charge. That stage, with its finds carried to nearby charges, lowered the first supercell's own state by 0.17 eV at +2, 0.25 eV at −1 and 1.06 eV at −2. After all that, one more structure was supplied, since other runs of ours suggested a lower state or a further stable charge. At −4 there was one from an earlier pass of this study, which only a hybrid had reached. That one was relaxed in r²SCAN in the first supercell and, if it was sound there, in the larger one, which decides. At −4 it gave no clearly lower state that is counted in r²SCAN.", "Only the nearest neighbours are listed, so longer bonds may be left out.", "Every value leaves out spin–orbit coupling, which in r²SCAN hardly changes the host's gap.", "The host was relaxed with its symmetry kept. On a coarser k-mesh that both codes took, VASP's gap with the supercell's PAW files differs from our DFT code's in HSE06 by −0.006 eV (−0.1%), and in DD-RSH-CAM by −0.030 eV (−0.2%).", "DD-RSH-CAM's share of exact exchange comes from the electronic permittivity in r²SCAN, and wasn't made self-consistent. Fitted to the screening in the random-phase approximation on r²SCAN's bands, its inverse range is 1.51 Å⁻¹.", "The search can still miss a lower structure. In 91 settled defects of a random sample, twelve further random starting structures at each charge that they held lowered the least energy at some Fermi level by over 0.1 eV in 11, in r²SCAN's first supercell. The median of those falls was 0.4 eV (17% of the gap), and the largest 1.9 eV. Counting unstable charges too, 27 of 424 states fell by over 0.1 eV. This record's values include no such further random structures.", "At a charge of +2 and −1, the search's last stage replaced its earlier state, for a gain of under 0.5 eV. That earlier state could still be the lower in a larger supercell or a hybrid.", "To scale any error here, 0.1 eV is 1.1% of this crystal's gap in HSE06. The tests and other runs of ours that the methods' notes cite mostly used earlier builds of the programs."], "on r²SCAN": ["Aligned by the mean electrostatic potential, HSE06's valence-band top lies 1.04 eV below r²SCAN's, and its conduction-band bottom 0.37 eV above r²SCAN's, whose gap is 8.04 eV with the supercell's settings. Unless it is said below, a deep level stays put while those edges move, so its depth changes by that edge's shift.", "With r²SCAN, VASP also relaxed the states that are stable or nearly so in a larger supercell, of 117 atoms whose images lie 12.8 Å apart, and corrected them likewise. That changed their energies by +0.07 eV at +2, −0.02 eV at +1, 0.00 eV at 0, +0.03 eV at −1, +0.10 eV at −2 and +0.21 eV at −3. The results include those changes, while the structures and the relaxation that follows a capture are the first cell's. Any other charge takes the change of the nearest one that was repeated. Counting from the valence-band top, the first cell alone gave (+2/+1) at 3.86 eV; (+1/0) at 5.85 eV; (0/−2) at 9.12 eV.", "The level (0/−2) takes more than one electron at once (negative U), and there the charge −1 lies 0.14 eV higher.", "At a charge of +2, it has 7 F at 1.90 to 2.05 Å, where Ca had 8 F at 2.35 Å (of which 1 F is now 3.15 Å away), and lies 0.3 Å off the site. At a charge of +1, with one unpaired electron and 99% of the atoms' spin on one Ti, it has 8 F at 2.14 to 2.17 Å, where Ca had 8 F at 2.35 Å. At a charge of 0, with two unpaired electrons and 98% of the atoms' spin on one Ti, it has 8 F at 2.27 Å, where Ca had 8 F at 2.35 Å. At a charge of −2, with two unpaired electrons and 96% of the atoms' spin on one Ti, it has 6 F at 2.29 to 2.38 Å, where Ca had 8 F at 2.35 Å (of which 2 F are now 2.83 to 4.17 Å away), and lies 0.3 Å off the site, and one F atom has moved 2.1 Å away from the defect's site.", "At a charge of +2 the defect can capture an electron from the conduction-band bottom, which frees 5.67 eV. The atoms then move, by 5.8 amu^½ Å in mass-weighted distance, and give 1.93 eV to phonons, so the emission peaks at 3.74 eV. Of that relaxation, 0.64 eV is the correction for the cell's size, mostly for the ions' polarisation beyond it. The motion and its forces are only those within the cell. By the forces that set off that motion, the phonons' mean energy is 54 meV, and so the Huang–Rhys factor is 35. That makes the band 0.76 eV wide at half its height in the cold, and 0.86 eV at 300 K. The two states' parabolas cross 1.8 eV up, which is the classical barrier to capture without light. Any error in HSE06's gap passes into these energies. Stiff modes rule the phonons' mean energy, so the Huang–Rhys factor is a lower bound. This isn't the light of a transition within Ti's own d or f shells, which wasn't calculated. In our tests of an earlier version of this method in GaN, emission peaks were 0.15 to 0.9 eV too low, or 4 to 26% of its gap.", "Where Ti has a partly filled d or f shell, its levels are less sure, since r²SCAN misplaces such a shell. That near the conduction-band bottom, and at so high a charge, (0/−2) may not lie in the gap at all, given the error of the correction for the cell's size.", "With the Fermi level at the valence-band top, the formation energy is 38.68 eV at a charge of −4. By these runs that charge is never stable, and in a larger cell the defect may not keep it.", "F₂ is taken as no richer than at 1000 K and 1 bar, and all else is at 0 K. With the Fermi level less than 5.63 eV above the valence-band top, or less than 0.15 eV below the conduction-band bottom, its energy is below zero, so it would form until it had pushed the Fermi level back.", "At a charge of −3, where it isn't stable, the last carriers may be the band's own, which only so small a cell holds near the defect. The size correction reaches 2.1 eV in the first supercell, so the energy at a charge of −3 is less sure. The level (0/−2) lies inside r²SCAN's own conduction band, and would leave the gap if it moved with that edge to HSE06's. HSE06 often makes so wide a gap too narrow, by a few tenths of an eV or, in the widest, by over 2 eV, so levels may lie further from one edge or both than is given, and one just inside the true gap may be missed. The edges' error also passes into the formation energies of charged states, and of those with a shallow or localised carrier.", "The chemical potentials rest on energies at 0 K in r²SCAN, by our DFT code, of the elements, the host and any competing phases, each relaxed within its symmetry and searched for lower magnetic states in small cells. Those phases were picked from lists of known and predicted crystals by earlier calculations and learned potentials' estimates, so one may have been missed. Unmeasured cells that seem to be only the host with a little of the guest weren't counted.", "The potentials depend on a compound of which our lists have no measured structure. If it isn't really so stable, the defect would usually cost less."], "on HSE06": ["Our DFT code then relaxed the perfect cell and ten of the defect's structures in HSE06, on the same lattice. The perfect cell's atoms hardly moved. The valence-band top is the perfect cell's highest level, moved by HSE06's step from its k-point to the true top, and the gap of 9.4 eV is HSE06's by our DFT code.", "At each structure's end our DFT code searched for a lower electronic state, with the net spin free. The atoms were held in that search, so it can miss a state that is lower only once they have moved. For the states that count it found none more than 0.03 eV lower.", "At a charge of −4 the defect was also relaxed from the structure and spin that it has in DD-RSH-CAM, which gave the state that counts, whose gain on relaxing is from there. At a charge of −3 the defect was also relaxed from the structure and spin that it has in DD-RSH-CAM, which gave no clearly lower state that it holds tightly. Last, this hybrid relaxed the defect straight from each supplied structure. At −4 that gave no clearly lower state that is counted.", "With r²SCAN, VASP also relaxed the states that are stable or nearly so in a larger supercell, of 117 atoms whose images lie 12.8 Å apart, and corrected them likewise. That changed their energies by +0.07 eV at +2, −0.02 eV at +1, 0.00 eV at 0, +0.03 eV at −1, +0.10 eV at −2 and +0.21 eV at −3. HSE06 wasn't run in that cell, and its energies at those charges are given the same changes. Any other charge takes the change of the nearest one that was repeated. But the hybrid's state takes +0.28 eV at −4 instead, which is r²SCAN's change for another of its structures or spins.", "As the Fermi level rises through the gap, the defect's charge goes from +2 to +1, then 0, then −2. (+2/+1) lies 3.78 eV above the valence-band top and 5.66 eV below the conduction-band bottom. (+1/0) lies 5.95 eV above the valence-band top and 3.49 eV below the conduction-band bottom. (0/−2) lies 9.33 eV above the valence-band top and 0.11 eV below the conduction-band bottom. It takes more than one electron at once (negative U), and there the charge −1 lies 0.21 eV higher.", "Counting from the valence-band top, the study from r²SCAN's energies, in the same gap, has (+2/+1) at 3.77 eV; (+1/0) at 5.86 eV; (0/−2) at 9.18 eV.", "At a charge of +2, it has 7 F at 1.88 to 2.04 Å, where Ca had 8 F at 2.35 Å (of which 1 F is now 3.16 Å away), and lies 0.3 Å off the site. At a charge of +1, with one unpaired electron and 92% of the atoms' spin on one Ti, it has 8 F at 2.13 to 2.16 Å, where Ca had 8 F at 2.35 Å. At a charge of 0, with two unpaired electrons and 89% of the atoms' spin on one Ti, it has 8 F at 2.29 Å, where Ca had 8 F at 2.35 Å. At a charge of −2, with two unpaired electrons and 90% of the atoms' spin on one Ti, it has 7 F at 2.31 to 2.76 Å, where Ca had 8 F at 2.35 Å (of which 1 F is now 4.22 Å away), and lies 0.3 Å off the site, and one F atom has moved 2.1 Å away from the defect's site.", "The defect's own relaxation in HSE06 gained 0.05 eV at +2, 0.01 eV at +1, 0.01 eV at 0, 0.02 eV at −1, 0.02 eV at −2, 0.02 eV at −3 and 0.08 eV at −4.", "At a charge of +2 the defect can capture an electron from the conduction-band bottom, which frees 5.66 eV. The atoms then move, by 6.0 amu^½ Å in mass-weighted distance, and give 1.96 eV to phonons, so the emission peaks at 3.70 eV. Of that relaxation, 0.61 eV is the correction for the cell's size, mostly for the ions' polarisation beyond it. The motion and its forces are only those within the cell. By the forces that set off that motion, the phonons' mean energy is 59 meV, and so the Huang–Rhys factor is 33. That makes the band 0.80 eV wide at half its height in the cold, and 0.89 eV at 300 K. The two states' parabolas cross 1.7 eV up, which is the classical barrier to capture without light. Any error in HSE06's gap passes into these energies. Stiff modes rule the phonons' mean energy, so the Huang–Rhys factor is a lower bound. This isn't the light of a transition within Ti's own d or f shells, which wasn't calculated. This hybrid's light, as it's calculated here, wasn't checked against measurement.", "Where Ti has a partly filled d or f shell, its levels are less sure, since its starting structures and spins come mostly from semilocal functionals, and a hybrid too can misplace such a shell. That near the conduction-band bottom, and at so high a charge, (0/−2) may not lie in the gap at all, given the error of the correction for the cell's size.", "HSE06 often makes so wide a gap too narrow, by a few tenths of an eV or, in the widest, by over 2 eV, so levels may lie further from one edge or both than is given, and one just inside the true gap may be missed."], "on DD-RSH-CAM": ["Our DFT code then relaxed the perfect cell and nine of the defect's structures in DD-RSH-CAM, on the same lattice. The perfect cell's atoms hardly moved. The valence-band top is the perfect cell's highest level, moved by DD-RSH-CAM's step from its k-point to the true top, and the gap of 13.3 eV is DD-RSH-CAM's by our DFT code. DD-RSH-CAM's share of exact exchange falls from 100% at short range to 46% at long range, which is the inverse of the crystal's electronic permittivity, and is half way between at 0.3 Å.", "At each structure's end our DFT code searched for a lower electronic state, with the net spin free. The atoms were held in that search, so it can miss a state that is lower only once they have moved. For the states that count it found none more than 0.03 eV lower.", "At a charge of −3 the defect was also relaxed from the structure and spin that it has in HSE06, which gave the state that counts, whose gain on relaxing is from there. Last, this hybrid relaxed the defect straight from each supplied structure. At −4 that gave no clearly lower state that is counted.", "With r²SCAN, VASP also relaxed the states that are stable or nearly so in a larger supercell, of 117 atoms whose images lie 12.8 Å apart, and corrected them likewise. That changed their energies by +0.07 eV at +2, −0.02 eV at +1, 0.00 eV at 0, +0.03 eV at −1, +0.10 eV at −2 and +0.21 eV at −3. DD-RSH-CAM wasn't run in that cell, and its energies at those charges are given the same changes. Any other charge takes the change of the nearest one that was repeated. But the hybrid's state takes +0.28 eV at −4 instead, which is r²SCAN's change for another of its structures or spins.", "As the Fermi level rises through the gap, the defect's charge goes from +2 to +1, then 0, then −2, then −3, then −4. (+2/+1) lies 6.00 eV above the valence-band top and 7.34 eV below the conduction-band bottom. (+1/0) lies 8.54 eV above the valence-band top and 4.80 eV below the conduction-band bottom. (0/−2) lies 12.35 eV above the valence-band top and 1.00 eV below the conduction-band bottom. It takes more than one electron at once (negative U), and there the charge −1 lies 0.24 eV higher. (−2/−3) lies 12.93 eV above the valence-band top and 0.41 eV below the conduction-band bottom. (−3/−4) lies 13.30 eV above the valence-band top and 0.04 eV below the conduction-band bottom.", "Counting from the valence-band top, the study from r²SCAN's energies, in HSE06's gap of 9.4 eV, has (+2/+1) at 3.77 eV; (+1/0) at 5.86 eV; (0/−2) at 9.18 eV. That puts (+2/+1) 5.67 eV, (+1/0) 3.58 eV and (0/−2) 0.27 eV below HSE06's conduction-band bottom.", "At a charge of +2, it has 7 F at 1.86 to 2.01 Å, where Ca had 8 F at 2.35 Å (of which 1 F is now 3.23 Å away), and lies 0.3 Å off the site, and 4 F atoms have moved 0.6 to 0.7 Å off their sites. At a charge of +1, with one unpaired electron and 92% of the atoms' spin on one Ti, it has 8 F at 2.11 to 2.14 Å, where Ca had 8 F at 2.35 Å. At a charge of 0, with two unpaired electrons and 91% of the atoms' spin on one Ti, it has 8 F at 2.29 Å, where Ca had 8 F at 2.35 Å. At a charge of −2, with two unpaired electrons and 91% of the atoms' spin on one Ti, it has 7 F at 2.31 to 2.60 Å, where Ca had 8 F at 2.35 Å (of which 1 F is now 4.37 Å away), and one F atom has moved 2.2 Å away from the defect's site. At a charge of −3, with three unpaired electrons and 70% of the atoms' spin on one Ti, it has 6 F at 2.35 to 2.44 Å, where Ca had 8 F at 2.35 Å (of which 2 F are now 4.27 Å away), and 2 F atoms have moved 2.0 Å away from the defect's site.", "The defect's own relaxation in DD-RSH-CAM gained 0.17 eV at +2, 0.04 eV at +1, 0.01 eV at 0, 0.07 eV at −1, 0.11 eV at −2, 0.10 eV at −3 and 0.33 eV at −4.", "At a charge of +2 the defect can capture an electron from the conduction-band bottom, which frees 7.34 eV. The atoms then move, by 6.3 amu^½ Å in mass-weighted distance, and give 2.14 eV to phonons, so the emission peaks at 5.20 eV. Of that relaxation, 0.63 eV is the correction for the cell's size, mostly for the ions' polarisation beyond it. The motion and its forces are only those within the cell. By the forces that set off that motion, the phonons' mean energy is 63 meV, and so the Huang–Rhys factor is 34. That makes the band 0.87 eV wide at half its height in the cold, and 0.95 eV at 300 K. The two states' parabolas cross 3.1 eV up, which is the classical barrier to capture without light. Any error in DD-RSH-CAM's gap passes into these energies. Stiff modes rule the phonons' mean energy, so the Huang–Rhys factor is a lower bound. This isn't the light of a transition within Ti's own d or f shells, which wasn't calculated. This hybrid's light, as it's calculated here, wasn't checked against measurement.", "Where Ti has a partly filled d or f shell, its levels are less sure, since its starting structures and spins come mostly from semilocal functionals, and a hybrid too can misplace such a shell. That near the conduction-band bottom, and at so high a charge, (−3/−4) may not lie in the gap at all, given the error of the correction for the cell's size.", "In our tests on seven alkali halides, DD-RSH-CAM's gap was within 0.45 eV of the measured one in five, and 0.8 and 1.3 eV too wide in the two fluorides. So this gap may be too wide, and levels may lie nearer one edge or both than is given."]}, "run_times": ["HSE06 single point, with a search for lower states, in our DFT code, 2 runs (60 atoms): 194 to 1,165 s each on 8 vCPUs (AMD EPYC, Intel Xeon).", "HSE06 relaxation, with a search for lower states, in our DFT code, 11 runs (60 atoms): 82 to 2,917 s each on 8 vCPUs (AMD EPYC, Intel Xeon).", "HSE06 band edges of the host in our DFT code (3 atoms): 7 s on 16 vCPUs (AMD EPYC).", "DD-RSH-CAM single point, with a search for lower states, in our DFT code, 2 runs (60 atoms): 270 to 1,282 s each on 8 vCPUs (AMD EPYC).", "DD-RSH-CAM relaxation, with a search for lower states, in our DFT code, 11 runs (60 atoms): 139 to 13,651 s each on 8 vCPUs (AMD EPYC, Intel Xeon).", "DD-RSH-CAM band edges of the host in our DFT code (3 atoms): 8 s on 16 vCPUs (AMD EPYC).", "HSE06 single point of a reference in our DFT code, 2 runs (1 to 2 atoms): 13 to 37 s each on 8 vCPUs (AMD EPYC).", "r²SCAN single point, with a search for lower states, in our DFT code, 5 runs (60 atoms): 30 to 223 s each on 8 vCPUs (AMD EPYC, Intel Xeon).", "r²SCAN single point of a reference in our DFT code, 2 runs (1 to 2 atoms): 3 to 24 s each on 8 vCPUs (AMD EPYC, Intel Xeon).", "G₀W₀ of the host in our DFT code (3 atoms): 6 s on 16 vCPUs (AMD EPYC).", "G₀W₀ of a doped supercell in our DFT code (60 atoms): 65 s on 16 vCPUs (AMD EPYC)."]}